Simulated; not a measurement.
{"formula": "Al", "space_group": "Fm-3m", "property": "dilute substitutional solute", "of": {"solute": "Si"}, "method": {"name": "r²SCAN supercell, relaxed in a fixed cell and corrected for its strain", "program": "dft", "known_error": "In pure non-magnetic metals, plain r²SCAN missed 22 measured heats of solution by 0.13 eV on average and up to 0.5, 32 changes of volume by 0.6 Å³ and up to 3.8, with transition metals' the worst, and 18 bindings with a vacancy by 0.07 eV and up to 0.2, and all three heats at saturation were 0.3 to 0.7 eV too high."}, "notes": ["One atom of Si took the place of one of Al in a supercell of 48 atoms that repeats every 9.8 Å, and the atoms were relaxed in the fixed cell.", "No site between the atoms was calculated. Each relaxation kept its starting symmetry, so a lower form with less would have been missed. Zero-point motion and the entropy of vibrations are left out."], "caution": "The crystal's structure or ground state is in some doubt; see the notes after the results.", "structure": {"cell": {"a": 3.993}, "sites": [["Al", "4a", 0, 0, 0]], "relaxed_in": "r²SCAN", "starting_structure": "a measured one from the Crystallography Open Database"}, "values": {"replaces": "Al", "heat_of_solution_from_its_element_eV": 0.6, "heat_of_solution_at_saturation_eV": 0.6, "change_of_volume_Å3_per_solute_atom": -2.4, "strongest_binding_with_a_neighbouring_vacancy_eV": 0.09}, "ground_state": {"method": "r²SCAN", "program": "dft", "energy_above_hull_meV_per_atom": 0, "magnetic_order": "none"}, "notes_on_the_results": {"notes": ["Its heat of solution is 0.60 eV, counted from Si (space group Fd-3m). None of the compounds of Si that were calculated would form first, so the heat at saturation is the same. The higher that is, the less dissolves.", "Relaxing moves the nearest atoms: 12 Al by 0.02 Å inwards on average. By the cell's stress and the host's bulk modulus, each atom of Si would shrink the crystal by 2.4 Å³, or 15% of a mean atom's volume. No moment was put on the solute.", "Its binding energy with a vacancy of Al at 2.82 Å is 0.09 eV, so they attract. There the Si moves 0.01 Å towards the empty site. That is counted from the solute and the vacancy in cells of their own, with every cell corrected for its strain.", "The remaining notes are on the crystal's structure and ground state.", "Learned potentials relaxed some other structures of this formula and put them higher, and DFT didn't calculate them, so one may still be lower."]}, "run_times": {"this_property": ["Choice of a supercell: 5 s on 16 vCPUs (Intel Xeon).", "r²SCAN single point, 3 runs (1 atom, 10,080 k-points): 21 to 46 s each on 4 vCPUs (Intel Xeon), summing to 1.8 min.", "r²SCAN single point, 3 runs (210 k-points): from 66 s to 1.8 min (both of those: 47 atoms) on 16 vCPUs (Intel Xeon), summing to 4.5 min.", "r²SCAN relaxation in a fixed cell, 6 runs (3×3×3 k-mesh): from 11 s (48 atoms, 3 steps) to 50 s (48 atoms, 4 steps) on 16 vCPUs (Intel Xeon), summing to 2.4 min.", "Together these used 2.0 vCPU-hours.", "Its runs, timed or not, include those on the perfect crystal, but not any shared ones behind its elements' energies and its competing phases."]}}